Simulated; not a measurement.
{"formula": "Na3Pr(BO3)2", "space_group": "P2_1/c", "property": "relaxed structure and formation energy", "method": {"name": "r²SCAN", "program": "our DFT code", "known_error": "On compounds of trivalent lanthanides with 4f in the core in our tests, it missed measured volumes by 1.5% and five formation enthalpies by 0.1 eV per atom on average. Its competing phases and elements may have used any of our builds. Put on one zero, their energies agreed within 0.13 meV per atom in nine of ten, but about one magnetic run in fifty ended in another state."}, "notes": ["The hull is built from a list of measured and predicted phases of these elements, in the same method. Most of those were relaxed by a learned potential and then loosely by DFT, which in a few left the potential's cell as it was.", "A label such as Na1 counts that element's sites, in the structure's order.", "Our list of phases has no other structure of this formula, so none was compared.", "Pr is calculated as trivalent, with its 4f electrons held in the core, so their moment and levels are left out. Its PAW file is pslibrary's, regenerated with an added f projector that was set by agreement with VASP.", "Holding 4f in the core leaves false steps in formation energy from one lanthanide to the next. In our tests against measurement, and relative to La₂O₃, the sesquioxides in plain r²SCAN are bound too weakly by 0.4 eV for each Pr, 0.25 for Nd and 0.1 for Sm, and too strongly by up to 0.1 for Tb to Er and 0.2 for Tm. Gd's and Lu's, with 4f in the valence, are 0.15 and 0.2 too weak on that scale. The steps are smaller in alloys. The energy above the hull mostly cancels these steps. A frozen 4f shell overstates the lanthanides' contraction. In our r²SCAN tests against measured cells, insulators' volumes were typically 2% too large with Pr or Nd and 1 to 2% too small with Dy to Tm, against 0.5% too large with Y, La or Lu. Pr's filled 4f level can really lie above the anions' bands, and narrow the gap greatly. Pr₂O₃'s measured optical gap is 3.9 eV (quoted by Boust et al., arXiv:2110.00400), while in our test HSE06 gave 5.3 with Pr's 4f shell frozen.", "The gap in r²SCAN is usually too narrow, unless a real 4f level lies inside it."], "structure": {"cell": {"a": 6.667, "b": 8.786, "c": 12.099, "beta": 122.75}, "sites": [["Na", "4e", 0.0804, 0.1845, 0.1057], ["Na", "4e", 0.0799, 0.0617, 0.3889], ["Na", "4e", 0.3221, 0.7318, 0.842], ["Pr", "4e", 0.4854, 0.616, 0.6437], ["B", "4e", 0.0827, 0.1007, 0.8612], ["B", "4e", 0.3634, 0.5656, 0.1219], ["O", "4e", 0.1104, 0.6023, 0.6283], ["O", "4e", 0.1223, 0.2166, 0.798], ["O", "4e", 0.2448, 0.5206, 0.41], ["O", "4e", 0.2919, 0.083, 0.6146], ["O", "4e", 0.3082, 0.6497, 0.0133], ["O", "4e", 0.4881, 0.6348, 0.2456]], "relaxed_in": "r²SCAN", "before_relaxation": {"source": "a measured one from the Crystallography Open Database", "space_group": "P2_1/c", "cell": {"a": 6.634, "b": 8.828, "c": 12.124, "beta": 122.23}, "sites": [["Na", "4e", 0.082, 0.19, 0.1034], ["Na", "4e", 0.1161, 0.064, 0.3931], ["Na", "4e", 0.317, 0.737, 0.8422], ["Pr", "4e", 0.4845, 0.6134, 0.6456], ["B", "4e", 0.0821, 0.0979, 0.8611], ["B", "4e", 0.3692, 0.5668, 0.1245], ["O", "4e", 0.1146, 0.6008, 0.6316], ["O", "4e", 0.1224, 0.2098, 0.7952], ["O", "4e", 0.2488, 0.5191, 0.4155], ["O", "4e", 0.303, 0.0811, 0.6158], ["O", "4e", 0.3241, 0.652, 0.0185], ["O", "4e", 0.4864, 0.6361, 0.2466]]}}, "values": {"formation_energy_eV_per_atom": -2.643, "energy_above_hull_meV_per_atom": 0, "band_gap_eV": 4.51, "gap_is_direct": true, "least_direct_gap_eV": 4.51, "density_g_per_cm3": 3.65, "volume_Å3_per_atom": 12.42, "magnetic_order_without_4f_moments": "none", "dimensions_of_bonding": 3, "is_polar": false, "nearest_neighbours_Å": {"B–O": 1.36, "Na–O": 2.24, "Pr–O": 2.41}, "neighbours": {"Na1": "7 O at 2.36 to 2.62 Å", "Na2": "4 O (3 at 2.31 to 2.36 and 1 at 2.77 Å) [NaO₄, with angles of 62 to 139°; 2 more O at 3.07 to 3.10 Å]", "Na3": "6 O at 2.24 to 2.67 Å", "Pr": "8 O at 2.41 to 2.53 Å", "B1 and B2": "3 O at 1.36 to 1.40 Å", "O1, O2 and O5": "1 B at 1.36 to 1.38 Å, 1 Pr at 2.41 to 2.47 Å and 3 Na at 2.24 to 2.62 Å", "O3 and O6": "1 B at 1.40 Å, 2 Na at 2.31 to 2.52 Å and 2 Pr at 2.51 to 2.53 Å", "O4": "1 B at 1.38 Å, 4 Na at 2.31 to 2.77 Å and 1 Pr at 2.48 Å"}, "shortest_distances_of_other_pairs_Å": {"Na–B": 2.65, "Na–Na": 3.16, "Na–Pr": 3.29}, "lowest_mixture_of_other_formulas": [{"formula": "Na3Pr2(BO3)3", "space_group": "Amm2", "share_of_atoms": 0.708, "formation_energy_eV_per_atom": -2.835, "structure_is_by_analogy": true}, {"formula": "Na3BO3", "space_group": "P2_1/c", "share_of_atoms": 0.292, "formation_energy_eV_per_atom": -2.142, "structure_is_from": "the Materials Project"}], "energy_above_that_mixture_meV_per_atom": -10}, "measured": ["Measured at 293 K: a = 6.634 Å, b = 8.828 Å, c = 12.124 Å and β = 122.23° (Kuznetsov et al., CrystEngComm, 2023; COD 7246705). The relaxed volume is 0.8% smaller. In the measured cell, the relaxed fractional coordinates put every atom within 0.22 Å of its measured place.", "Measured: volume 12.51 Å³/atom (293 K, diffraction)."], "notes_on_the_results": {"notes": ["DFT reaches this structure both by itself and after a learned potential has taken the relaxation's first steps. No distortion of lower symmetry was looked for, except any that an order of spins or orbitals brings, so the crystal may be unstable against one.", "Through its 7 O, Na1 shares faces with 1 Na and 2 Pr, edges with 3 Na, 1 Pr and 1 B, and corners with 4 Na, 1 Pr and 5 B. Through its 4 O, Na2 shares edges with 2 Na and 1 B, and corners with 6 Na (Na–O–Na 83 to 171°), 4 Pr and 2 B. Through its 6 O, Na3 shares faces with 1 Na and 1 Pr, edges with 1 Na, 2 Pr and 1 B, and corners with 6 Na (Na–O–Na 83 to 171°), 1 Pr and 4 B. Through its 8 O, Pr shares faces with 3 Na, edges with 3 Na, 1 Pr and 3 B, and corners with 6 Na, 2 Pr and 2 B. Through its 3 O, B1 shares edges with 2 Na and 1 Pr, and corners with 4 Na and 2 Pr. Through its 3 O, B2 shares edges with 1 Na and 2 Pr, and corners with 7 Na.", "The formation energy is relative to bcc Na, double hcp Pr, α-rhombohedral B and O₂ molecules.", "The relaxed crystal is itself among the listed phases, and the Materials Project or the COD lists a sample in its space group.", "No moments survive from a start with parallel spins.", "The band gap is direct, at Γ."]}, "run_times": {"relaxation_and_ground_state": ["The learned potential PET-OMat, first guess at the structure, which DFT may not use (48 atoms): 21 s on 4 vCPUs (AMD EPYC).", "Our DFT code, r²SCAN single point, 3 runs (48 atoms): from 16 s (16 k-points, spin-polarised) to 21 s (72 k-points) on 16 vCPUs (AMD EPYC), summing to 55 s.", "Our DFT code, r²SCAN relaxation, 2 runs (48 atoms, 6 steps): 16 s (12 k-points) and 23 s (16 k-points) on 16 vCPUs (AMD EPYC).", "Our DFT code, r²SCAN single point with band energies, 2 runs (48 atoms, 16 k-points): 12 s (bands at 5 k-points) and 32 s (bands at 68 k-points) on 16 vCPUs.", "Together these used 38 vCPU-minutes."]}}